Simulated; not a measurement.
{"defect": "a vacancy of O", "passivant": "2 F", "place": "6.6 Å into the amorphous InGaZnO₄ from interface 1, amorphous InGaZnO₄ under amorphous SiO₂", "stack": "amorphous SiO₂ on amorphous InGaZnO₄ (model 2)", "series": ["the passivants of one O vacancy (at O110, a vacancy of O) in a stack of amorphous SiO₂ on amorphous InGaZnO₄ (model 2), by the passivant", "2 F at the O vacancy of amorphous InGaZnO₄ in a stack of amorphous SiO₂ on amorphous InGaZnO₄ (model 2), by its depth at interface 1, amorphous InGaZnO₄ under amorphous SiO₂"], "model": "The clean cell has 245 atoms and is 11.0 × 11.0 Å in the plane. It repeats 14 Å of amorphous InGaZnO₄ and 13 Å of amorphous SiO₂, with no vacuum. The periodic stack has 14 Å of amorphous InGaZnO₄ and 13 Å of amorphous SiO₂, with two abrupt interfaces and no hydrogen. Both glasses were melted and quenched together, with walls to keep their cations from mixing, on the learned potential NEP89, and then annealed on the learned potential PET-MAD, while a restraint kept the layers from polarising along the normal. This one was chosen from 8 that r²SCAN relaxed, by their energies, gaps, built-in fields and odd coordinations. r²SCAN aged it by keeping whichever of 280 local disturbances lowered it, and relaxed its atoms and its period at a fixed area. It is one model of many possible local structures.", "method": "Plane-wave PAW DFT in our DFT code, with waves that fade out about a cutoff of 510 eV and end at 561, the one k-point (¼, ¼, ¼) and 0.01 eV of Gaussian smearing. The meta-GGA r²SCAN and the screened hybrid HSE06 each relaxed all the atoms, at a fixed lattice. The learned potential PET-MAD, which knows no charge, relaxed 60 starts of the bare defect and 58 with the passivant, and proposed their forms. Rough neutral single points, and then the relaxed states' orbitals, suggested which charges could be stable with the Fermi level between about -0.3 and 2.9 eV on HSE06's scale below. No charge past ±4 was tried, nor past ±2 in a cell that differs from the clean one only by an O atom or an added H. r²SCAN relaxed the likeliest forms, and any that were built by rule, with the charge +2, +1, 0, −1 or −2 when bare and +2, +1 or 0 with the passivant. In each charge that the bare defect or the passivated one held, it also relaxed any new form among the lowest two that another learned potential found from those forms and 32 or more distortions. For the bare and the passivated defect that search had two rounds, whose starts and forms are counted together, repeats included. The second had more and other distortions, and handed up to twice as many forms to r²SCAN. HSE06 relaxed the lowest of them, and further starts. Each charge's lowest state was then solved again with a free spin and a search for lower electronic states. A charge counts only if it stays at the defect, and its periodic images are removed by this study's own solution of Komsa and Pasquarello's model for layered dielectrics. The single points are only of the charges that HSE06 holds. So small a cell can't show a shallow level. A layer's band edges are calculated apart, in the same functional on a k-mesh, and lined up by the potential at its inner atoms. They are the bulk material's, and lack a thin layer's confinement, though a monolayer's are those of the lone sheet. A crystal's have r²SCAN's shift from spin–orbit coupling, which nothing else has, and a glass's lie in the tails of its bands. No energy has vibrations or temperature.", "known_errors": "Against 10 measured activation energies of H₂'s reaction with dangling bonds and of the H's loss, with zero-point terms, HSE06 was 0.35 eV off on average (16% of their size). That missed our marks, but beat predicting no change between like cases. The others' mean misses were: HISS 0.36 eV (17%), r²SCAN 0.39 eV (18%). At the Si and Ge of a channel, its barriers counted from H₂ in the gas were on average 0.33 eV too low (21%), and its energies to free an H atom 0.48 eV too high (18%). Some of the measured barriers count from H₂ dissolved in the oxide, which could move that first error by 0.1 eV (6%) either way. Those are all in Si, SiGe, SiC or SiO₂, and no other material's, passivant's or step's energy was checked. r²SCAN's anharmonic X–H stretches were on average 2.6% from 12 measured ones, some of them on free surfaces. That failed our check, as it did no better between like cases than predicting no change. Against 10 measured levels of dangling bonds at Si and SiC under SiO₂, HSE06 was 0.58 eV off on average (28% of the gap). That failed our check, as it did no better between like cases than predicting no change. On Si its +1/0 levels were on average 0.31 eV too low (28%), and its 0/−1 levels 0.13 eV too high (12%). On SiC those of a C adatom over a second-layer C, which may not be the measured centre, were 2.01 eV too high (62%). Against 46 measured levels of main-group defects in bulk crystals, placed in the middle of such stacks' channels, HSE06 gave a value for 43, and was 0.13 eV off on average (7% of the gap). That missed our marks, but beat predicting no change between like cases. Against 24 measured levels of transition metals placed likewise, HSE06 was 0.18 eV off on average (13% of the gap). That passed our check. Against 9 measured levels in insulators, which are less surely assigned, HSE06 gave a value for 7, and was 0.54 eV off on average (8% of the insulator's calculated gap), mostly too low. That missed our marks, but beat predicting no change between like cases. Against 36 measured valence offsets at insulators, HSE06 was 0.73 eV off on average (36% of their size), mostly too low. That missed our marks, but beat predicting no change between like cases. HSE06's isotropic hyperfine couplings were a median of 22% from 9 measured ones. That missed our marks, but beat predicting no change between like cases. This stack's HSE06 barrier for holes from amorphous InGaZnO₄ into amorphous SiO₂, as a mean over its interfaces, is 0.48 eV (30%) under one laboratory's measurement. A 4×4 k-mesh moved r²SCAN's formation energies of seven defects by up to 0.03 eV (about 1%) in a stack on Si that is 12 Å wide, and a Si vacancy's by 0.18 eV (about 5%) in one of 11 Å. The search for forms had one round unless the method says two, and it can miss a lower one, above all in a glass. After one round, a harder search put some charge over 0.1 eV lower in r²SCAN in 18 of 70 random defects, by 0.55 eV on average (19% of those formation energies) and up to 1.3. After two, a third round did so in 8 of 50 others, by 0.47 eV on average (23% of those formation energies) and up to 1.0. A state with fewer than two unpaired electrons had our DFT code's light search for lower electronic states, and its standard one lowered none of 180 such states. In 139 defects, VASP's r²SCAN levels on the same structures differed by 0.02 eV on average (0.8% of the first layer's HSE06 gap). In 73 cases drawn at random, a wider search from another seed found a passivated form over 0.1 eV lower in r²SCAN for 21, by up to 3.44 eV (74% of its binding energy). In 69 cases, VASP's r²SCAN binding energy on the same structures differed by 0.03 eV on average (0.5%).", "notes": ["The lone interstitial: In HSE06's charge −1 it brings the new bonds In23–F246, In24–O212, In29–O98, In30–F246 and Zn59–O77. Charge +2 and +1 is lower in part of the gap, with holes in a new bond between two of the stack's anions beside the F. At the valence edge only the ion is used, since such a glass can trap holes in that way by itself.", "Bare: In r²SCAN charge +2 lies 0.90 eV lower, by its relaxation alone, once the defect has moved to a site nearby, which isn't counted here.", "Bare: In charge +2 and 0 the atoms ended in different forms in HSE06 and r²SCAN, so part of their difference is one of structure.", "Bare: No vacancy was annealed. An ionic glass can close up around an ionised one, so charge +2 may reach lower forms, which would raise its levels. In two bulk cells of amorphous IGZO, anneals gained 0.5 to 0.9 eV, though much of that may have been the glass's own ageing.", "Bare: A level within about 1 eV of an edge of amorphous InGaZnO₄ may be that of a carrier which the glass traps by itself, beside the defect.", "With the passivant: Other charges were tried only in r²SCAN, which gave none that HSE06 took up. This cell can't show a shallow level.", "The interstitial F that some binding energies count from isn't at the named place in every charge. In HSE06 its charge −1 lies 4.6 Å into the amorphous InGaZnO₄."], "conventions": "Edges, levels and orbitals count from each functional's own valence edge of amorphous InGaZnO₄, where that layer comes nearest to the bare defect, though a lone interstitial inside that layer counts from the edge at its own place. A built-in field makes that edge vary with depth, which moves any energy that changes the charge. A binding energy is what it takes to remove the passivant, and a reaction energy is negative where passivation gives energy off. An energy at an edge or at mid-gap has the Fermi level there in amorphous InGaZnO₄, and each defect in its lowest held charge. Atoms keep their numbers in the clean stack, added ones follow those, and z runs across the layers. Each near atom is at its periodic image nearest the defect, so a bond may cross the cell's edge. An IAO charge is an atom's charge in our DFT code's intrinsic atomic orbitals.", "band_edges_eV": {"HSE06": {"amorphous InGaZnO₄": {"valence": 0.0, "conduction": 2.62}, "amorphous SiO₂": {"valence": -1.44, "conduction": 6.03}}, "HISS": {"amorphous InGaZnO₄": {"valence": 0.0, "conduction": 3.55}, "amorphous SiO₂": {"valence": -1.61, "conduction": 6.93}}, "TASK": {"amorphous InGaZnO₄": {"valence": 0.0, "conduction": 2.47}, "amorphous SiO₂": {"valence": -1.69, "conduction": 6.81}}, "r²SCAN": {"amorphous InGaZnO₄": {"valence": 0.0, "conduction": 1.51}, "amorphous SiO₂": {"valence": -1.44, "conduction": 4.92}}}, "binding_energy_eV": {"against 2 free F atoms": {"with both in charge 0": {"HSE06": 9.9, "HISS": 10.33, "r²SCAN": 10.39}, "at the valence edge": {"HSE06": 5.37, "HISS": 4.67, "r²SCAN": 7.6}, "at mid-gap": {"HSE06": 8.0, "HISS": 8.23, "r²SCAN": 9.11}, "at the conduction edge": {"HSE06": 9.9, "HISS": 10.33, "r²SCAN": 10.39}}, "against 2 separate atoms of interstitial F, as found at one place 7.0 Å into the amorphous InGaZnO₄": {"at the valence edge, with that as the fluoride ion": {"HSE06": 3.86, "r²SCAN": 3.63}, "at mid-gap, with that as the fluoride ion": {"HSE06": 3.86, "r²SCAN": 3.63}, "at the conduction edge, with that as the fluoride ion": {"HSE06": 3.14, "r²SCAN": 3.4}}}, "reaction_energy_at_mid-gap_eV": {"exchanging atoms with F₂ molecules": {"HSE06": -6.44, "HISS": -6.93, "r²SCAN": -7.4}, "from 2 HF, giving off H₂": {"HSE06": -0.63, "HISS": -0.85, "r²SCAN": -1.77}}, "effect on the gap of amorphous InGaZnO₄": {"bare, it has a deep level in the gap; with the passivant, it is neutral across the gap": ["HSE06", "HISS", "r²SCAN"]}, "lowest_held_charges_as_the_Fermi_level_rises_through_that_gap": {"bare": {"HSE06": ["+2", "0"], "HISS": ["+2", "0"], "TASK": ["+2", "0"], "r²SCAN": ["+2", "0"]}, "passivated": {"HSE06": ["0"], "HISS": ["0"], "r²SCAN": ["0"]}}, "charge_transition_levels_eV": {"bare": {"+2/+1, which are never the lowest together in HSE06": {"HSE06": 2.55, "HISS": 3.19, "TASK": 1.84, "r²SCAN": 1.67}, "+2/0": {"HSE06": 2.26, "HISS": 2.83, "TASK": 1.51, "r²SCAN": 1.39}, "+1/0, which are never the lowest together in HSE06": {"HSE06": 1.98, "HISS": 2.46, "TASK": 1.19, "r²SCAN": 1.12}}, "passivated": "No deep level was found."}, "agreement_of_the_functionals": {"spread_of_the_binding_energy_at_mid-gap": "1.11 eV, or 14% of HSE06's binding energy", "all_give_the_reaction_with_the_elements_one_sign": true, "all_give_one_effect_on_the_gap": true}, "bare_at_mid-gap_in_HSE06": [{"charge": "+2", "net_spin_moment_mu_B": 0, "atoms": [{"atom": "Ga1", "bonds_angstrom": {"O88": 1.741, "O80": 1.755, "O214": 1.795}, "bond_angles_degrees": [109.6, 118.4, 131.1], "iao_charge": 0.98, "iao_charge_in_the_clean_stack": 1.02}, {"atom": "Ga4", "bonds_angstrom": {"O245": 1.802, "O208": 1.849, "O187": 1.872, "O239": 1.897}, "bond_angles_degrees": [87.0, 92.8, 102.1, 103.8, 129.9, 146.2], "iao_charge": 1.06, "iao_charge_in_the_clean_stack": 1.06}, {"atom": "Ga11", "bonds_angstrom": {"O77": 1.797, "O212": 1.873, "O191": 1.878, "O119": 1.966}, "bond_angles_degrees": [85.8, 98.0, 99.0, 99.3, 136.3, 149.2], "iao_charge": 1.08, "iao_charge_in_the_clean_stack": 1.08}, {"atom": "In25", "bonds_angstrom": {"O73": 2.063, "O239": 2.176, "O109": 2.184, "O115": 2.196, "O119": 2.296}, "iao_charge": 1.23, "iao_charge_in_the_clean_stack": 1.23}, {"atom": "In40", "bonds_angstrom": {"O215": 2.042, "O82": 2.113, "O122": 2.167, "O181": 2.185, "O78": 2.257}, "iao_charge": 1.24, "iao_charge_in_the_clean_stack": 1.24}, {"atom": "O214", "bonds_angstrom": {"Ga1": 1.795, "Zn57": 1.988, "Zn52": 1.992}, "bond_angles_degrees": [94.0, 113.5, 121.3], "iao_charge": -1.03, "iao_charge_in_the_clean_stack": -1.04}, {"atom": "Zn57", "bonds_angstrom": {"O214": 1.988, "O96": 1.991, "O85": 2.015, "O238": 2.023}, "bond_angles_degrees": [78.6, 87.2, 95.2, 109.0, 136.3, 136.5], "iao_charge": 1.52, "iao_charge_in_the_clean_stack": 1.52}, {"atom": "O88", "bonds_angstrom": {"Ga1": 1.741, "Zn51": 1.952}, "bond_angles_degrees": [113.9], "iao_charge": -1.02, "iao_charge_in_the_clean_stack": -1.1}], "distances_across_the_defect_angstrom": {"Ga4–In25": 3.58, "Ga4–Ga11": 3.81, "Ga1–Ga11": 3.9, "Ga11–In25": 3.93, "Ga1–Ga4": 4.13, "Ga1–In25": 4.24}, "new_bonds_angstrom": {"In40–O78": 2.26}, "broken_bonds_angstrom": {"In40–O214": 2.64, "Zn57–O88": 2.54}, "largest_move_of_a_host_atom_angstrom": {"within 5 Å": 0.54, "beyond": 0.39}, "included_correction_for_periodic_images_eV": 0.1}], "passivated_in_HSE06": [{"charge": "0", "net_spin_moment_mu_B": 0, "atoms": [{"atom": "F246", "bonds_angstrom": {"Ga4": 2.128, "Ga1": 2.167, "In25": 2.206}, "bond_angles_degrees": [99.0, 108.9, 124.5], "iao_charge": -0.5}, {"atom": "F247", "bonds_angstrom": {"Ga11": 1.912, "Ga1": 2.014}, "bond_angles_degrees": [123.2], "iao_charge": -0.47}, {"atom": "Ga1", "bonds_angstrom": {"O80": 1.802, "O88": 1.803, "O214": 1.896, "F247": 2.014, "F246": 2.167}, "iao_charge": 1.06, "iao_charge_in_the_clean_stack": 1.02}, {"atom": "Ga4", "bonds_angstrom": {"O245": 1.849, "O208": 1.884, "O187": 1.906, "O239": 1.991, "F246": 2.128}, "iao_charge": 1.1, "iao_charge_in_the_clean_stack": 1.06}, {"atom": "Ga11", "bonds_angstrom": {"O77": 1.845, "O191": 1.896, "F247": 1.912, "O212": 1.984, "O119": 2.076}, "iao_charge": 1.12, "iao_charge_in_the_clean_stack": 1.08}, {"atom": "In25", "bonds_angstrom": {"O73": 2.071, "O119": 2.125, "O239": 2.171, "F246": 2.206, "O109": 2.269, "O115": 2.28}, "iao_charge": 1.25, "iao_charge_in_the_clean_stack": 1.23}, {"atom": "In24", "bonds_angstrom": {"O76": 2.06, "O181": 2.144, "O79": 2.164, "O122": 2.218, "O99": 2.236, "O212": 2.283}, "iao_charge": 1.23, "iao_charge_in_the_clean_stack": 1.24}, {"atom": "O77", "bonds_angstrom": {"Ga11": 1.845, "Ga12": 1.885, "Zn59": 2.029}, "bond_angles_degrees": [104.0, 104.7, 128.8], "iao_charge": -0.91, "iao_charge_in_the_clean_stack": -0.82}], "distances_across_the_defect_angstrom": {"Ga4–In25": 3.3, "Ga1–Ga11": 3.45, "Ga1–Ga4": 3.49, "Ga11–In25": 3.81, "Ga4–Ga11": 3.83, "Ga1–In25": 3.87}, "new_bonds_angstrom": {"Ga1–F246": 2.17, "Ga1–F247": 2.01, "Ga4–F246": 2.13, "Ga11–F247": 1.91, "In24–O212": 2.28, "In25–F246": 2.21, "In26–O73": 2.45, "In29–O98": 2.41, "Zn59–O77": 2.03}, "broken_bonds_angstrom": {"In24–O77": 3.39, "Zn45–O63": 2.69, "Zn59–O86": 3.1}, "largest_move_of_a_host_atom_angstrom": {"within 5 Å": 1.11, "beyond": 0.71}, "included_correction_for_periodic_images_eV": 0.0, "near_atoms_angstrom": {"F247": [0.18, 0.37, 1.03], "F246": [-0.32, -0.16, -1.2], "Ga1": [-1.72, 0.37, 0.37], "Ga4": [1.42, 1.05, -1.0], "Ga11": [0.88, -0.95, 2.22], "O208": [0.35, 2.51, -0.48], "O119": [1.42, -2.1, 0.57], "In25": [0.64, -2.13, -1.4], "O80": [-2.23, -1.21, 1.09], "O239": [2.14, -0.62, -1.82], "O88": [-2.66, 1.15, -0.96], "O245": [2.94, 1.39, -0.01], "O214": [-2.44, 1.53, 1.68], "O109": [-1.09, -3.21, -0.41], "O187": [1.32, 1.6, -2.82], "O77": [-0.16, -2.44, 2.54], "O212": [0.26, 0.41, 3.52], "Zn46": [-0.55, 2.79, -2.2], "Zn52": [-1.08, 1.91, 3.03], "O191": [2.76, -0.81, 2.41], "Zn59": [0.35, -3.76, 1.09], "O73": [-0.36, -2.36, -3.2], "Ga12": [-2.04, -2.58, 2.64], "O115": [1.94, -3.83, -2.2], "O122": [-2.67, -1.41, 3.92], "O181": [-2.26, 1.2, 4.49], "In24": [-1.08, -0.47, 5.15], "O76": [0.07, -2.17, 5.38], "O99": [0.62, 0.41, 6.3], "O79": [-2.54, -1.02, 6.65]}}], "higher_forms_with_the_passivant": {"charge 0": {"r²SCAN": [{"eV_higher": 0.91, "net_spin_moment_mu_B": 0, "new_bonds_angstrom": {"Ga1–F246": 1.94, "Ga4–F246": 2.08, "Ga11–F247": 1.89}}]}}, "charges_tried_and_not_held_with_the_passivant": {"r²SCAN": {"+2": "a hole lay in the stack's own filled states, wholly or in part", "+1": "a hole lay in the stack's own filled states, wholly or in part"}}, "run_times": ["r²SCAN relaxation in our DFT code, 57 runs (244 to 246 atoms): 64 to 1,120 s each on 16 vCPUs (AMD EPYC, Intel Xeon).", "search of the defect's forms with the learned potential PET-MAD, 6 runs (244 to 246 atoms): 201 to 716 s each on 16 vCPUs (AMD EPYC, Intel Xeon).", "r²SCAN single point with a search for lower states in our DFT code, 10 runs (244 to 246 atoms): 119 to 675 s each on 16 vCPUs (AMD EPYC, Intel Xeon).", "r²SCAN rough single points on the proposed forms in our DFT code, 17 runs (244 to 246 atoms): 85 to 165 s each on 16 vCPUs (AMD EPYC, Intel Xeon).", "relaxations with a learned potential, and not DFT, 13 runs (244 to 246 atoms): 8 to 19 s each on one shared H100.", "HSE06 relaxation in our DFT code (245 atoms): 499 s on 16 vCPUs (AMD EPYC).", "HSE06 single point with a search for lower states in our DFT code, 7 runs (244 to 246 atoms): 33 to 57 s each on one H200.", "HSE06 relaxation in our DFT code, 11 runs (244 to 246 atoms): 17 to 57 s each on one H200.", "HISS single point with a search for lower states in our DFT code, 5 runs (244 to 246 atoms): 49 to 73 s each on one H200.", "TASK single point with a search for lower states in our DFT code, 4 runs (244 to 245 atoms): 170 to 403 s each on 16 vCPUs (AMD EPYC).", "HSE06 relaxation in our DFT code, 2 runs (246 atoms): 22 to 42 s each on one H100.", "HSE06 single point with a search for lower states in our DFT code (246 atoms): 39 s on one H100."]}